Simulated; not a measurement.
{"formula": "Na2PmBiS4", "space_group": "P2/m", "property": "relaxed structure and formation energy", "method": {"name": "r²SCAN", "program": "Our DFT code, and our DFT code for spin–orbit coupling", "known_error": "On compounds of trivalent lanthanides with 4f in the core in our tests, it missed measured volumes by 1.5% and five formation enthalpies by 0.1 eV per atom on average. Its competing phases and elements may have used any of our builds. Put on one zero, their energies agreed within 0.13 meV per atom in nine of ten, but about one magnetic run in fifty ended in another state."}, "notes": ["A learned potential took the relaxation's first steps, and DFT finished it. No distortion of lower symmetry was looked for, except any that an order of spins or orbitals brings, so the crystal may be unstable against one.", "The values with spin–orbit coupling rest on a further run, with no atom moved. All the others leave it out. In our tests on four compounds of Pb, formation energies lay 0.12 eV per atom below measured enthalpies on average without the coupling, and 0.03 below with it.", "The hull is built from a list of measured and predicted phases of these elements, in the same method. Most of those were relaxed by a learned potential and then loosely by DFT, which in a few left the potential's cell as it was.", "The density takes Pm's mass number as 145.", "A label such as Na1 counts that element's sites, in the structure's order.", "The formation energy is relative to bcc Na, double hcp Pm, rhombohedral Bi and orthorhombic S₈.", "Our list of phases has no other structure of this formula, so none was compared.", "Pm is calculated as trivalent, with its 4f electrons held in the core, so their moment and levels are left out. Its PAW file is pslibrary's, regenerated with an added f projector that was set by agreement with VASP.", "Promethium has no stable isotope, so this crystal is radioactive.", "Without spin–orbit coupling, the gap in r²SCAN of a compound of Pb, Bi or Po can be far wider than the real one, as it is in PbTe and Bi₂Te₃.", "With spin–orbit coupling a gap in r²SCAN is usually too narrow, so it needn't be nearer the real one than the gap without."], "values": {"formation_energy_eV_per_atom": -1.489, "energy_above_hull_meV_per_atom": 0, "band_gap_eV": 2.33, "gap_is_direct": false, "least_direct_gap_eV": 2.53, "density_g_per_cm3": 4.57, "volume_Å3_per_atom": 23.99, "magnetic_order_without_4f_moments": "none", "formation_energy_with_spin_orbit_eV_per_atom": -1.443, "band_gap_with_spin_orbit_eV": 1.84, "least_direct_gap_with_spin_orbit_eV": 2.03, "dimensions_of_bonding": 3, "is_polar": false, "nearest_neighbours_Å": {"Bi–S": 2.83, "Pm–S": 2.83, "Na–S": 2.93}, "neighbours": {"Na1": "6 S (4 at 2.93 and 2 at 2.94 Å) [NaS₆ octahedron]", "Na2": "6 S at 2.94 Å [NaS₆ octahedron]", "Pm": "6 S at 2.83 Å [PmS₆ octahedron]", "Bi": "6 S (2 at 2.83 and 4 at 2.84 Å) [BiS₆ octahedron]", "S1": "2 Pm at 2.83 Å, 1 Bi at 2.83 Å and 3 Na at 2.94 Å", "S2": "1 Pm at 2.83 Å, 2 Bi at 2.84 Å and 3 Na (2 at 2.93 and 1 at 2.94 Å)"}, "lowest_mixture_of_other_formulas": [{"formula": "NaBiS2", "space_group": "R-3m", "share_of_atoms": 0.5, "formation_energy_eV_per_atom": -0.878, "structure_is_from": "the Materials Project"}, {"formula": "NaPmS2", "space_group": "R-3m", "share_of_atoms": 0.5, "formation_energy_eV_per_atom": -2.096, "structure_is_by_analogy": true}], "energy_above_that_mixture_meV_per_atom": -1}, "structure": {"cell": {"a": 7.064, "b": 4.07, "c": 7.078, "beta": 109.37}, "sites": [["Na", "1a", 0, 0, 0], ["Na", "1e", 0.5, 0.5, 0], ["Pm", "1f", 0, 0.5, 0.5], ["Bi", "1g", 0.5, 0, 0.5], ["S", "2m", 0.2448, 0, 0.7348], ["S", "2n", 0.2535, 0.5, 0.2627]], "relaxed_in": "r²SCAN", "before_relaxation": {"source": "a calculated one from the Alexandria database", "space_group": "P2/m", "cell": {"a": 7.088, "b": 4.087, "c": 7.14, "beta": 109.28}, "sites": [["Na", "1a", 0, 0, 0], ["Na", "1e", 0.5, 0.5, 0], ["Pm", "1f", 0, 0.5, 0.5], ["Bi", "1g", 0.5, 0, 0.5], ["S", "2m", 0.2434, 0, 0.7326], ["S", "2n", 0.2533, 0.5, 0.2643]]}}, "notes_on_the_results": {"notes": ["Through its 6 S, Na1 shares edges with 6 Na, 4 Pm and 2 Bi, and corners with 6 Bi. Through its 6 S, Na2 shares edges with 6 Na, 2 Pm and 4 Bi, and corners with 6 Pm. Through its 6 S, Pm shares edges with 6 Na, 2 Pm and 4 Bi, and corners with 6 Na. Through its 6 S, Bi shares edges with 6 Na, 4 Pm and 2 Bi, and corners with 6 Na.", "Formation energies here have false steps from one lanthanide to the next. The energy above the hull mostly cancels these steps. These calculations overstate the lanthanides' contraction. In our r²SCAN tests against measured cells, insulators' volumes were typically 2% too large with Pr or Nd and 1 to 2% too small with Dy to Tm, against 0.5% too large with Y, La or Lu.", "No moments survive from a start with parallel spins.", "The band gap is indirect, from the zone-boundary point k = (0, 0.5, 0) to the zone-boundary point k = (0.5, 0, 0). The least direct gap lies at the zone-boundary point k = (0.5, 0, 0). Here k is in the reciprocal axes of the conventional cell.", "The earlier builds can't add it with PAW files that hold 4f electrons in the core. The two runs' gaps are 1.84 eV with the coupling and 2.34 eV without it, and the gap that is given adds that change to the ground state's own."]}, "run_times": {"relaxation_and_ground_state": ["The learned potential PET-OMat, first guess at the structure, which DFT may not use (8 atoms): 7 s on 4 vCPUs (AMD EPYC).", "Our DFT code, r²SCAN single point, 2 runs (8 atoms): 7 s (54 k-points, spin-polarised) and 10 s (224 k-points) on 4 vCPUs.", "Our DFT code, r²SCAN relaxation (8 atoms, 54 k-points, 6 steps): 10 s on 4 vCPUs (Intel Xeon).", "Our DFT code, r²SCAN single point with band energies, 3 runs (8 atoms, 54 k-points): from 5 s (bands at 22 k-points) to 10 s (bands at 37 k-points) on 4 vCPUs, summing to 24 s.", "Our DFT code, r²SCAN single point with band energies (8 atoms, 32 k-points, bands at 12 k-points): 24 s on 4 vCPUs (Intel Xeon).", "Our DFT code, r²SCAN+SOC single point with band energies (8 atoms, 32 k-points, bands at 12 k-points, with a search for the band edges over many further k-points): 67 s on 4 vCPUs (Intel Xeon).", "Together these used 9.9 vCPU-minutes."]}}